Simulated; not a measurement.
{"formula": "B3AsO6", "space_group": "C2", "property": "large polarons", "method": {"name": "r²SCAN, by Fröhlich's model and Feynman's solution of it, from the band masses, the Born charges and the vibrations at Γ", "program": "dft", "known_error": "In our tests on six simple semiconductors and halides, the electrons' coupling lay within 20% of the value that follows from measurements in five (listed by Devreese, arXiv:cond-mat/0004497) and was half of it in CuCl (whose measured phonon we took from memory), and holes, edges of d or f bands and compounds of Pb, Bi or Po weren't tested."}, "notes": ["Spin–orbit coupling is left out. Where an edge is made of the levels of As, other than s levels, it can change that carrier's mass severalfold, and the other values change with the mass.", "Masses are in electron masses, at the polar phonons' energy from each band edge, and α is the Fröhlich coupling. The model leaves out short-range forces, which can trap a carrier whatever its α.", "Here k is in the reciprocal vectors of the cell that is given.", "The remaining notes are on the crystal's structure and ground state.", "The gap in r²SCAN is typically 20 to 30% too narrow, by our tests."], "structure": {"cell": {"a": 6.969, "b": 5.096, "c": 6.286, "beta": 105.82}, "sites": [["B", "2a", 0, 0, 0], ["B", "4c", 0.2457, 0.8395, 0.797], ["As", "2b", 0, 0.2132, 0.5], ["O", "4c", 0.0913, 0.1767, 0.1933], ["O", "4c", 0.1522, 0.8361, 0.9561], ["O", "4c", 0.1929, 0.9848, 0.6058]], "relaxed_in": "r²SCAN", "starting_structure": "a calculated one from the Alexandria database"}, "values": {"electron_frohlich_coupling": 4.41, "electron_polaron_binding_meV": 293, "electron_polaron_mass_m_e": 5.0, "hole_frohlich_coupling": 7.5, "hole_polaron_binding_meV": null, "hole_polaron_mass_m_e": null, "mean_longitudinal_polar_phonon_meV": 61}, "ground_state": {"method": "r²SCAN", "program": "dft", "energy_above_hull_meV_per_atom": 8, "magnetic_order": "none"}, "notes_on_the_results": {"notes": ["ε∞ is 3.06 and ε₀ is 14.4, and 1/ε∞ − 1/ε₀, as a mean over directions, is 0.229. The longitudinal polar modes that screen most lie between 19 and 183 meV. One mean stands for them only roughly.", "Electrons, at the zone-boundary point k = (0, 0, 0.5): the conductivity mass is 1.4, and α uses ⟨√m⟩² = 1.5. Summed over the polar modes, α is 4.41, and with a mean phonon of 62 meV the length √(ħ/2mω) is 6.5 Å. The polaron is bound by 293 meV, and its mass is 5.0. With the band's anisotropy, the coupling adds to the polaron's mass, to first order, as α = 5.28 would in a round band. By direction and band, the masses run from about 0.75 to 3.1 or more, so one mass stands for them only roughly. The band is no ellipsoid, and by a rough estimate its warping could change the polaron's mass by a tenth to a fifth.", "Holes, at the zone-boundary point k = (1, 0, −0.5): the conductivity mass is 3.7, and α uses ⟨√m⟩² = 3.8. Summed over the polar modes, α is 7.50, and with a mean phonon of 61 meV the length √(ħ/2mω) is 4.1 Å. The polaron is bound by 538 meV, and its mass is 86. By direction and band, the masses run from about 2.4 to 7.6 or more, so one mass stands for them only roughly. The polaron's binding and mass count as no value, since so strongly coupled a carrier may well trap itself and hop, which a large polaron's model doesn't describe.", "Each band within 0.12 eV of an edge is calculated out to 0.4 Å⁻¹ from it, and interpolated smoothly between the calculated directions. The conductivity mass is from the carriers' mean squared speed in those bands, by Boltzmann's weights. Their kT is set to two fifths of the phonons' energy, so that a parabolic band's current would be carried at that energy.", "For the coupling and the range of masses, a band is taken as a parabola in each direction, which understates α and the polaron's mass where it flattens further out. Where it doesn't reach the phonons' energy, the parabola is fitted where it comes nearest to that, and is rough. In the coupling, a split-off band counts by its Boltzmann factor at 300 K, or is left out if it's over 0.04 eV away and flat in some direction. A polaron's mass is the conductivity mass times the factor that Feynman's whole solution gives for the ellipsoid that best fits its band."]}, "run_times": {"this_property": ["r²SCAN DFPT Γ-point phonons, permittivity and Born charges with their ground state (10 atoms, 96 k-points, further k-points of its own for the field's response): 18 s on 16 vCPUs (AMD EPYC).", "r²SCAN single point with band energies, 2 runs (10 atoms, 96 k-points, bands at 105 k-points): 15 to 22 s each on 4 vCPUs (AMD EPYC).", "Together these used 7.3 vCPU-minutes."]}}